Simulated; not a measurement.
{"formula": "TlCdGeBr5", "space_group": "C2/c", "property": "relaxed structure and formation energy", "method": {"name": "r²SCAN+rVV10", "program": "our DFT code"}, "notes": ["A learned potential took the relaxation's first steps, and DFT finished it. No distortion of lower symmetry was looked for, except any that an order of spins or orbitals brings, so the crystal may be unstable against one.", "The values with spin–orbit coupling rest on a further run, with no atom moved. All the others leave it out. In our tests on six compounds, our DFT code and VASP differed by 0.01 eV per atom on average in the coupling's effect on the formation energy.", "The hull is built from a list of measured and predicted phases of these elements, in the same method. Most of those were relaxed by a learned potential and then loosely by DFT, which in a few left the potential's cell as it was.", "Without spin–orbit coupling, which lowers free atoms of Tl, Pb, Bi and Po, the cohesive energy is too high.", "A label such as Br1 counts that element's sites, in the structure's order.", "Our list of phases has no other structure of this formula, so none was compared.", "Without spin–orbit coupling, the gap in r²SCAN+rVV10 of a halide of Tl or Pb is typically about 10% too narrow."], "structure": {"cell": {"a": 9.18, "b": 12.277, "c": 10.069, "beta": 111.6}, "sites": [["Tl", "4e", 0, 0.3468, 0.25], ["Cd", "4e", 0, 0.6789, 0.25], ["Ge", "4a", 0, 0, 0], ["Br", "4e", 0, 0.0833, 0.25], ["Br", "8f", 0.1262, 0.2065, 0.6041], ["Br", "8f", 0.1897, 0.4348, 0.9641]], "relaxed_in": "r²SCAN+rVV10", "before_relaxation": {"source": "a calculated one from the Alexandria database", "space_group": "C2/c", "cell": {"a": 9.513, "b": 12.647, "c": 10.419, "beta": 113.21}, "sites": [["Tl", "4e", 0, 0.3352, 0.25], ["Cd", "4e", 0, 0.6824, 0.25], ["Ge", "4a", 0, 0, 0], ["Br", "4e", 0, 0.0744, 0.25], ["Br", "8f", 0.1165, 0.2065, 0.6013], ["Br", "8f", 0.1903, 0.4422, 0.9463]]}}, "values": {"formation_energy_eV_per_atom": -0.783, "energy_above_hull_meV_per_atom": 79, "cohesive_energy_eV_per_atom": 2.68, "band_gap_eV": 2.54, "gap_is_direct": false, "least_direct_gap_eV": 2.68, "density_g_per_cm3": 4.97, "volume_Å3_per_atom": 32.97, "magnetic_order": "none", "formation_energy_with_spin_orbit_eV_per_atom": -0.757, "band_gap_with_spin_orbit_eV": 2.51, "least_direct_gap_with_spin_orbit_eV": 2.65, "dimensions_of_bonding": 3, "is_polar": false, "nearest_neighbours_Å": {"Cd–Br": 2.6, "Ge–Br": 2.72, "Tl–Br": 3.23}, "neighbours": {"Tl": "7 Br at 3.23 to 3.74 Å [2 more Br at 4.02 Å]", "Cd": "4 Br (2 at 2.60 and 2 at 2.62 Å) [CdBr₄ tetrahedron, angles 97 to 117°]", "Ge": "6 Br (2 at 2.72, 2 at 2.82 and 2 at 2.85 Å) [GeBr₆ octahedron, angles 82 to 98°]", "Br1": "2 Ge at 2.72 Å (136° apart) and 1 Tl at 3.23 Å", "Br2": "1 Cd at 2.60 Å, 1 Ge at 2.82 Å (Cd–Br–Ge 119°) and 2 Tl at 3.26 and 3.74 Å", "Br3": "1 Cd at 2.62 Å, 1 Ge at 2.85 Å (Cd–Br–Ge 126°) and 1 Tl at 3.48 Å"}, "lowest_mixture_of_other_formulas": [{"formula": "TlGeBr3", "space_group": "P2_12_12_1", "share_of_atoms": 0.625, "formation_energy_eV_per_atom": -0.75, "structure_is_by_analogy": true}, {"formula": "CdBr2", "space_group": "P6_3mc", "share_of_atoms": 0.375, "formation_energy_eV_per_atom": -1.048, "structure_is_from": "the Materials Project"}], "energy_above_that_mixture_meV_per_atom": 79}, "notes_on_the_results": {"notes": ["Through its 7 Br, Tl shares edges with 2 Tl, 1 Cd and 4 Ge, and corners with 4 Cd. Through its 4 Br, Cd shares an edge with 1 Tl, and corners with 4 Tl and 4 Ge. Through its 6 Br, Ge shares edges with 4 Tl, and corners with 4 Cd and 2 Ge (Ge–Br–Ge 136°).", "The formation energy is relative to hcp Tl, hcp Cd, diamond Ge and solid Br₂.", "No moments survive from a start with parallel spins.", "The band gap is indirect, from a point near k = (0.66, 0, −0.02) to Γ. The least direct gap lies at Γ. Here k is in the reciprocal axes of the conventional cell."], "on_the_method": {"known_error": "On compounds with a large volume per atom in our tests, it missed measured formation enthalpies by 0.06 eV per atom and volumes by 1.7% on average. Its competing phases and elements may have used any of our builds. Put on one zero, their energies agreed within 0.13 meV per atom in nine of ten, but about one magnetic run in fifty ended in another state."}}, "run_times": {"relaxation_and_ground_state": ["The learned potential PET-MAD, first guess at the structure, which DFT may not use (16 atoms): 10 s on 4 vCPUs (Intel Xeon).", "Our DFT code, r²SCAN+rVV10 single point (16 atoms, 3×3×3 k-mesh, spin-polarised): 10 s on 16 vCPUs (Intel Xeon).", "Our DFT code, r²SCAN+rVV10 single point (16 atoms, 16 k-points): 16 s on 4 vCPUs (Intel Xeon).", "Our DFT code, r²SCAN+rVV10 relaxation, 2 runs (16 atoms): 15 s (84 k-points, 2 steps) and 28 s (3×3×3 k-mesh, 6 steps) on 16 vCPUs (Intel Xeon).", "Our DFT code, r²SCAN+rVV10 single point with band energies, 2 runs (16 atoms, 3×3×3 k-mesh): 10 s (bands at 52 k-points) and 10 s (bands at 11 k-points) on 16 vCPUs (Intel Xeon).", "Our DFT code, r²SCAN+rVV10+SOC single point with band energies (16 atoms, 16 k-points, bands at 9 k-points): 19 s on 16 vCPUs (Intel Xeon).", "Together these used 26 vCPU-minutes."]}}